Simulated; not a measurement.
{"formula": "La2AgAlTe5", "space_group": "Cmc2_1", "property": "spin–orbit splittings at the band edges", "method": {"name": "r²SCAN with spin–orbit coupling", "program": "dft", "known_error": "In our tests on 11 semiconductors with no atom heavier than tellurium, r²SCAN's split-off energies were typically 5% under the measured ones (in Carrier and Wei, arXiv:cond-mat/0403409), while its gaps are usually too narrow, and its spin splittings have had only one test against measurement (Sakano et al., arXiv:1205.3005)."}, "notes": ["The bands, and so the gap, were made self-consistent with spin–orbit coupling, with no atom moved.", "Coordinates of k are in the reciprocal axes of the conventional cell.", "The remaining notes are on the crystal's structure and ground state.", "r²SCAN+rVV10 puts Cu's and Ag's filled d levels too high, so such a compound's gap is typically 0.6 to 1.1 eV too narrow, and can close."], "structure": {"cell": {"a": 4.345, "b": 19.621, "c": 12.814}, "sites": [["Ag", "4a", 0, 0.2221, 0], ["La", "4a", 0, 0.1191, 0.3404], ["La", "4a", 0, 0.1281, 0.7236], ["Al", "4a", 0, 0.4265, 0.5692], ["Te", "4a", 0, 0.0421, 0.9596], ["Te", "4a", 0, 0.2894, 0.3537], ["Te", "4a", 0, 0.3118, 0.6702], ["Te", "4a", 0, 0.3634, 0.0286], ["Te", "4a", 0, 0.4971, 0.7432]], "relaxed_in": "r²SCAN+rVV10", "starting_structure": "a calculated one from the Alexandria database"}, "values": {"r²SCAN_gap_without_the_coupling_eV": 1.01, "r²SCAN_gap_with_the_coupling_eV": 0.94, "valence_top_at": "near k = (0.01, 0.01, 0)", "conduction_bottom_at": "near k = (0.01, 0.99, 0.23)", "valence_spin_splitting_meV": 6, "valence_spin_splitting_coefficient_α_eV_Å": 0.31, "conduction_spin_splitting_meV": 4}, "ground_state": {"method": "r²SCAN+rVV10", "program": "dft", "energy_above_hull_meV_per_atom": 40, "magnetic_order": "none"}, "notes_on_the_results": {"notes": ["Without the coupling, neither edge is a threefold level that lies clear of the other bands, so no split-off energy is given.", "Spins at the valence edge: the band's two branches lie 6.2 meV apart. The edge lies 0.021 Å⁻¹ from Γ, where time reversal makes them meet, and 1.1 meV higher than the band there. Near Γ they part by 2αk, with a linear coefficient α of 0.31 eV Å along [0 1 0], 0.14 along [1 0 0], and next to nothing at right angles to both. The edge's offset is partly in a direction with less splitting, and parts the levels only as 0.010 Å⁻¹ would at the largest α. The spins mix Rashba's pattern with Dresselhaus's. Their component along any one axis makes up at most 90% of their squared length, with each direction of k weighted by its splitting squared. But the spin–orbit field that splits the branches keeps less to one axis than the spins do, since they follow it more fully along some axes than along others. The field's share, which is the largest α² over the sum of α² along α's three principal axes, is 84%, and counts as the overall share. Rashba's pattern makes up 81% of the spins' squared length, with the same weights.", "Spins at the conduction edge: the band's two branches lie 4.5 meV apart. The edge lies 0.113 Å⁻¹ from the zone-boundary point k = (0, 1, 0), where time reversal makes them meet, and 15 meV lower than the band there. That is more than the splitting, so the edge has been moved by something else, and no linear coefficient describes it. Close to that point the band's branches part by 2αk, with α of 0.30 eV Å along [1 0 0] and next to nothing across it, which doesn't count as the edge's."]}, "run_times": {"this_property": ["r²SCAN single point, 2 runs (18 atoms): 18 s (20 k-points) and 58 s (80 k-points) on 4 vCPUs.", "r²SCAN single point with band energies (18 atoms, 20 k-points, bands at 48 k-points): 21 s on 16 vCPUs (AMD EPYC).", "r²SCAN single point with band energies (18 atoms, 20 k-points, bands at 14 k-points): 73 s on 4 vCPUs (Intel Xeon).", "r²SCAN+SOC single point with band energies (18 atoms, 20 k-points, with a search for the band edges over many further k-points): 3.2 min on 16 vCPUs (AMD EPYC).", "Together these used 67 vCPU-minutes."]}}